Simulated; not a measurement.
{"formula": "Fe4GeO8", "space_group": "C2/m", "property": "Bader charges", "method": {"name": "r²SCAN+U (U = 2.5 eV on Fe), with Bader's analysis of the density", "program": "our DFT code", "known_error": "In our tests on over 100 crystals, our DFT code's and VASP's mean charges of an element differed by 0.01 e in the median, and by about 0.3 e at most, in perchlorates, where our DFT code's match a calculation with all the electrons."}, "notes": ["Sites are numbered by element in the order of the structure's list, and are given only where an element's atoms differ by 0.05 e or more.", "A Bader charge is not an oxidation state: in a salt it's usually smaller, and in an alloy it also counts how the atoms share the space.", "Our own script averages the atoms' charges, and gives any maximum of the density on a bond between two like atoms of a non-metal or metalloid to those atoms.", "The remaining notes are on the crystal's structure and ground state.", "A non-collinear magnetic order, of which none was calculated, may be lower.", "In our tests on oxides, the gap in r²SCAN with a U missed measured ones by 0.5 eV on average, and was about as often too wide as too narrow.", "r²SCAN+U can choose the wrong magnetic order, or give one to a crystal that really has none."], "caution": "The crystal's structure or ground state is in some doubt; see the notes after the results.", "values": {"mean_charges_e": {"Fe": 1.89, "Ge": 2.53, "O": -1.26}, "charges_of_unlike_sites_e": {"Fe1": 1.96, "Fe2": 1.83, "O1": -1.23, "O2": -1.26, "O3": -1.29, "O4": -1.27}, "mean_basin_volumes_Å3": {"Fe": 8.5, "Ge": 6.4, "O": 13.3}}, "structure": {"cell": {"a": 12.534, "b": 3.031, "c": 9.564, "beta": 125.32}, "sites": [["Fe", "4i", 0.2441, 0, 0.6411], ["Fe", "4i", 0.463, 0, 0.2842], ["Ge", "2a", 0, 0, 0], ["O", "4i", 0.1096, 0, 0.6922], ["O", "4i", 0.1587, 0, 0.2109], ["O", "4i", 0.354, 0, 0.5402], ["O", "4i", 0.4445, 0, 0.0735]], "relaxed_in": "r²SCAN+U (U = 2.5 eV on Fe)", "starting_structure": "a calculated one from the Open Quantum Materials Database"}, "ground_state": {"method": "r²SCAN+U", "program": "our DFT code", "energy_above_hull_meV_per_atom": 58, "magnetic_order": "antiferromagnetic"}, "notes_on_the_results": {"notes": ["The remaining notes are on the crystal's structure and ground state.", "In its magnetic order, a distortion strains the crystal by up to 0.3% and shifts atoms by up to 0.03 Å, which is averaged out in the structure that is given."]}, "run_times": {"this_property": ["Our DFT code, r²SCAN+U single point with Bader charges (26 atoms, 120 k-points, spin-polarised): 59 s on 16 vCPUs (AMD EPYC)."]}}